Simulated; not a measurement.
{"material": "amorphous Hf₀.₈Al₀.₂O₁.₁₆N₀.₅ on GaN", "family": "amorphous insulators on GaN and silicon carbide", "design": {"channel": "GaN", "host": "Hf", "guest": "Al", "share": 0.2, "nitrogen": 0.3}, "what": "one cell of amorphous Hf₀.₈Al₀.₂O₁.₁₆N₀.₅", "formula": "Al8Hf32N20O46", "method": "Quenched from the melt with the learned potential PET-MAD, which also gave the vibrations, and relaxed with its cell in r²SCAN (our DFT code). The gap with vibrations is from one snapshot, so its difference from the gap at rest is noisy. A gap is at Γ. It passes over one filled level for every 20 anions, and up to as many empty ones that are spread over fewer than ten atoms. The optical permittivity is from r²SCAN in VASP.", "check_against_measurements": {"summary": "Barriers for holes were compared with 18 photoemission values from three groups, mostly of simple oxides on GaN. A change of insulator within one group's values was 0.63 eV off, against 1.03 eV for predicting no change, but among the metal oxides alone it was hardly better than predicting no change. Barriers for electrons failed the same check (1.6 eV off, no better than no change), and oxynitrides, the interface's own dipole and the other properties are unchecked.", "properties": {"barrier for holes": {"bar": "missed, with an error in a change of 0.63 eV, where 0.5 was allowed and predicting no change gives 1.03", "least_change_taken_as_resolved": "0.65 eV"}}, "failed": {"barrier for electrons": "an error in a change of 1.63 eV, against a bar of 0.50 and 1.60 for predicting no change"}}, "known_limit": "Against 12 measured cases on GaN and SiC, ten of this method's conduction edges were within about 0.8 eV, as often high as low. MgO's was about 3 eV too low, and that of an oxide of Al and Ti 1.5 eV too high. So a change in the barrier for electrons between insulators was no better than predicting none.", "caveats": ["By our own rule, a cell is partly crystallised if its cations' strongest Bragg peak is over half a perfect crystal's. Glassy ones have 0.15 to 0.4 of it, and some lie between.", "The hybrid's gaps of these glasses can miss those of real films by about 2 eV either way. Silica's is 9.9 eV against a measured 8.9 (Afanas'ev and Stesmans, 2000), and MgO's barriers on GaN are 2.3 eV for holes and 0.1 for electrons, against a measured 1.2 and 2.8 (Supardan and colleagues, 2019)."], "quench_ps": 13.8, "partly_crystallised": false, "density_g_cm3": 8.583, "optical_permittivity_zz": 4.805, "gap_ev": {"r2scan": 3.269, "hse06": 4.095, "dielectric_dependent_pbe0": 4.508, "dielectric_dependent_pbe0_with_vibrations": 4.378}, "cations": {"Al": {"anions_around": 4.375, "median_bond_angstrom": 1.811}, "Hf": {"anions_around": 6.125, "median_bond_angstrom": 2.12}}, "largest_force_left_ev_angstrom": 0.03, "structure_from_learned_potential": {"lattice_angstrom": [[11.028, 0.0, 0.0], [0.0, 11.028, 0.0], [0.0, 0.0, 11.028]], "sites_fractional": [["Al", 0.1033, 0.3989, 0.5482], ["O", 0.382, 0.4056, 0.9681], ["O", 0.0765, 0.1167, 0.1821], ["Hf", 0.983, 0.9674, 0.5758], ["Hf", 0.0169, 0.8924, 0.8581], ["O", 0.3865, 0.4487, 0.224], ["N", 0.6059, 0.2808, 0.0995], ["Hf", 0.844, 0.4872, 0.4309], ["O", 0.8757, 0.93, 0.2328], ["O", 0.3491, 0.4757, 0.6075], ["O", 0.1586, 0.3659, 0.1248], ["O", 0.1181, 0.5541, 0.6016], ["O", 0.1996, 0.9035, 0.9137], ["N", 0.8086, 0.1695, 0.3897], ["Hf", 0.9674, 0.2325, 0.3286], ["Al", 0.2108, 0.0368, 0.2269], ["Hf", 0.4879, 0.8289, 0.1507], ["O", 0.4793, 0.1597, 0.927], ["Al", 0.2683, 0.6096, 0.6586], ["Hf", 0.2838, 0.3604, 0.7917], ["N", 0.934, 0.4112, 0.256], ["Al", 0.2931, 0.4473, 0.0927], ["Hf", 0.2566, 0.8112, 0.4143], ["Hf", 0.5337, 0.344, 0.262], ["O", 0.8436, 0.9012, 0.4607], ["O", 0.8396, 0.6706, 0.3414], ["O", 0.0601, 0.7154, 0.8853], ["Hf", 0.332, 0.4992, 0.4128], ["N", 0.9577, 0.3476, 0.4862], ["O", 0.6327, 0.2206, 0.6153], ["N", 0.4867, 0.9317, 0.0009], ["O", 0.647, 0.4571, 0.7568], ["Hf", 0.9653, 0.8002, 0.3223], ["Hf", 0.8269, 0.4104, 0.8485], ["N", 0.6488, 0.0047, 0.7697], ["Hf", 0.7806, 0.3724, 0.1266], ["O", 0.0533, 0.1023, 0.4529], ["N", 0.8521, 0.6069, 0.5782], ["N", 0.8582, 0.5928, 0.8229], ["Hf", 0.8125, 0.2406, 0.5671], ["Al", 0.262, 0.9116, 0.6934], ["O", 0.5757, 0.5668, 0.5583], ["Al", 0.2021, 0.7126, 0.1789], ["Hf", 0.7157, 0.9216, 0.6188], ["Hf", 0.0618, 0.2397, 0.0367], ["Hf", 0.2175, 0.1306, 0.538], ["O", 0.2591, 0.6505, 0.3158], ["Hf", 0.7928, 0.6927, 0.967], ["N", 0.1297, 0.0214, 0.6867], ["N", 0.3897, 0.9844, 0.7674], ["Hf", 0.0445, 0.1789, 0.7605], ["Hf", 0.7353, 0.008, 0.3519], ["Hf", 0.5558, 0.0963, 0.0916], ["O", 0.3589, 0.6862, 0.5184], ["Hf", 0.5074, 0.1283, 0.7174], ["O", 0.5163, 0.1598, 0.2831], ["N", 0.1881, 0.2134, 0.8971], ["O", 0.3957, 0.8889, 0.316], ["O", 0.6599, 0.7262, 0.8544], ["O", 0.8394, 0.5867, 0.1104], ["N", 0.8715, 0.0868, 0.6712], ["O", 0.1998, 0.5813, 0.0666], ["N", 0.9442, 0.3846, 0.9957], ["N", 0.611, 0.9959, 0.4857], ["N", 0.6836, 0.4562, 0.2738], ["O", 0.7194, 0.3941, 0.5163], ["N", 0.959, 0.0847, 0.917], ["O", 0.9221, 0.3164, 0.7256], ["O", 0.1951, 0.396, 0.4151], ["Hf", 0.0157, 0.5086, 0.1274], ["N", 0.1706, 0.2799, 0.6496], ["O", 0.271, 0.1039, 0.3594], ["Hf", 0.3196, 0.0485, 0.9356], ["Hf", 0.9824, 0.6573, 0.6953], ["O", 0.5607, 0.7088, 0.3481], ["O", 0.3252, 0.7608, 0.088], ["O", 0.6967, 0.4601, 0.9814], ["O", 0.7187, 0.0588, 0.0032], ["O", 0.8843, 0.8541, 0.9856], ["O", 0.21, 0.7587, 0.7031], ["O", 0.1633, 0.8753, 0.2509], ["O", 0.4039, 0.1482, 0.556], ["O", 0.2427, 0.5422, 0.8103], ["O", 0.0761, 0.8206, 0.4672], ["Hf", 0.8754, 0.0282, 0.0755], ["Hf", 0.5439, 0.3904, 0.6038], ["O", 0.6146, 0.9619, 0.2143], ["N", 0.4532, 0.3078, 0.7538], ["O", 0.4045, 0.7238, 0.835], ["N", 0.9274, 0.8384, 0.7036], ["Hf", 0.5578, 0.3435, 0.9192], ["O", 0.0429, 0.6852, 0.2006], ["Hf", 0.6917, 0.6352, 0.2462], ["Hf", 0.5262, 0.857, 0.8302], ["Hf", 0.4506, 0.0455, 0.4076], ["Al", 0.7721, 0.0988, 0.8371], ["N", 0.6016, 0.7839, 0.6337], ["O", 0.3238, 0.0665, 0.1179], ["O", 0.7178, 0.2498, 0.8562], ["O", 0.8721, 0.2016, 0.146], ["Al", 0.5253, 0.7075, 0.5072], ["O", 0.469, 0.3758, 0.4318], ["O", 0.6321, 0.7219, 0.0985], ["Hf", 0.246, 0.7044, 0.912], ["Hf", 0.7003, 0.6245, 0.6915], ["O", 0.2984, 0.9409, 0.5356]]}, "structure_after_r2scan": {"lattice_angstrom": [[10.932, 0.033, 0.034], [0.033, 11.017, -0.15], [0.034, -0.15, 11.156]], "sites_fractional": [["Al", 0.104, 0.3972, 0.5505], ["O", 0.3802, 0.4087, 0.9682], ["O", 0.085, 0.1236, 0.187], ["Hf", 0.9847, 0.966, 0.5759], ["Hf", 0.0144, 0.8897, 0.8587], ["O", 0.3851, 0.4475, 0.2262], ["N", 0.6022, 0.2831, 0.099], ["Hf", 0.8428, 0.4868, 0.4341], ["O", 0.8777, 0.9305, 0.228], ["O", 0.3493, 0.4763, 0.6094], ["O", 0.1588, 0.3657, 0.1221], ["O", 0.1196, 0.5539, 0.6004], ["O", 0.1969, 0.9055, 0.9177], ["N", 0.8108, 0.1699, 0.3899], ["Hf", 0.9711, 0.2323, 0.3291], ["Al", 0.2177, 0.0391, 0.2268], ["Hf", 0.4893, 0.8321, 0.1427], ["O", 0.4765, 0.1618, 0.9264], ["Al", 0.2696, 0.6125, 0.6612], ["Hf", 0.2814, 0.3627, 0.795], ["N", 0.9364, 0.409, 0.2559], ["Al", 0.2935, 0.4477, 0.095], ["Hf", 0.2619, 0.8132, 0.4083], ["Hf", 0.5343, 0.3455, 0.2645], ["O", 0.8471, 0.9054, 0.4561], ["O", 0.8431, 0.672, 0.3441], ["O", 0.0595, 0.7147, 0.8853], ["Hf", 0.3298, 0.4991, 0.4152], ["N", 0.9575, 0.3484, 0.4869], ["O", 0.6317, 0.2202, 0.6152], ["N", 0.4849, 0.93, 0.9951], ["O", 0.647, 0.4555, 0.7586], ["Hf", 0.9658, 0.8038, 0.3205], ["Hf", 0.8268, 0.4098, 0.8494], ["N", 0.6471, 0.0038, 0.7658], ["Hf", 0.7811, 0.3711, 0.1258], ["O", 0.0532, 0.1043, 0.4582], ["N", 0.851, 0.6071, 0.5818], ["N", 0.8583, 0.5917, 0.8241], ["Hf", 0.8129, 0.2405, 0.5673], ["Al", 0.262, 0.9106, 0.6879], ["O", 0.5728, 0.5665, 0.569], ["Al", 0.2037, 0.712, 0.1777], ["Hf", 0.7164, 0.9211, 0.613], ["Hf", 0.0599, 0.2356, 0.0397], ["Hf", 0.2183, 0.1313, 0.5407], ["O", 0.2596, 0.6497, 0.3133], ["Hf", 0.7879, 0.6874, 0.9702], ["N", 0.1314, 0.0237, 0.6837], ["N", 0.3873, 0.9855, 0.7664], ["Hf", 0.0448, 0.1785, 0.7629], ["Hf", 0.7375, 0.01, 0.3473], ["Hf", 0.5488, 0.1, 0.0905], ["O", 0.3568, 0.6854, 0.5182], ["Hf", 0.5072, 0.1291, 0.7186], ["O", 0.5231, 0.1612, 0.2872], ["N", 0.1856, 0.212, 0.8974], ["O", 0.4017, 0.8907, 0.3107], ["O", 0.6555, 0.7238, 0.8589], ["O", 0.8395, 0.5858, 0.113], ["N", 0.869, 0.0861, 0.6714], ["O", 0.2014, 0.5806, 0.0669], ["N", 0.9419, 0.3809, 0.997], ["N", 0.614, 0.9915, 0.4805], ["N", 0.6858, 0.4561, 0.2763], ["O", 0.7184, 0.3945, 0.519], ["N", 0.9556, 0.081, 0.9173], ["O", 0.9218, 0.316, 0.725], ["O", 0.197, 0.3896, 0.4185], ["Hf", 0.0163, 0.5075, 0.1298], ["N", 0.1695, 0.2807, 0.6535], ["O", 0.2731, 0.1026, 0.3622], ["Hf", 0.3191, 0.0478, 0.9342], ["Hf", 0.9847, 0.6559, 0.6963], ["O", 0.5653, 0.7027, 0.3592], ["O", 0.3258, 0.7608, 0.085], ["O", 0.6964, 0.4611, 0.9832], ["O", 0.7109, 0.0614, 0.9955], ["O", 0.8773, 0.8503, 0.9822], ["O", 0.2022, 0.7613, 0.7018], ["O", 0.1687, 0.8778, 0.2491], ["O", 0.4061, 0.1484, 0.5578], ["O", 0.2375, 0.5442, 0.8098], ["O", 0.0801, 0.8233, 0.4616], ["Hf", 0.863, 0.0247, 0.0699], ["Hf", 0.5409, 0.3899, 0.6062], ["O", 0.6203, 0.9649, 0.2041], ["N", 0.4514, 0.3089, 0.7561], ["O", 0.3984, 0.7234, 0.8202], ["N", 0.9297, 0.8385, 0.7017], ["Hf", 0.5563, 0.3446, 0.9204], ["O", 0.0433, 0.6873, 0.1989], ["Hf", 0.6934, 0.635, 0.25], ["Hf", 0.5262, 0.8558, 0.8226], ["Hf", 0.4536, 0.048, 0.4073], ["Al", 0.7716, 0.0982, 0.8325], ["N", 0.602, 0.7846, 0.6382], ["O", 0.3339, 0.0709, 0.1192], ["O", 0.716, 0.2495, 0.8549], ["O", 0.8703, 0.1972, 0.1454], ["Al", 0.5249, 0.7042, 0.5135], ["O", 0.4705, 0.3802, 0.4326], ["O", 0.629, 0.7159, 0.1026], ["Hf", 0.2455, 0.7068, 0.9122], ["Hf", 0.6995, 0.6232, 0.6964], ["O", 0.3039, 0.9394, 0.5343]]}, "run_times": ["r²SCAN and HSE06 on the channel's crystal in our DFT code (4 atoms): 11 s on 16 vCPUs (Intel Xeon).", "melt, quench and vibrations of the glass with PET-MAD, 6 runs (106 atoms): 945 to 2,847 s each on 4 vCPUs (AMD EPYC, Intel Xeon).", "r²SCAN relaxation of the glass in our DFT code, 6 runs (106 atoms): 215 to 670 s each on 16 vCPUs (AMD EPYC, Intel Xeon).", "levels of the glass in our DFT code, once with HSE06 and twice with dielectric-dependent PBE0, 6 runs (106 atoms): 436 to 1,176 s each on 16 vCPUs (AMD EPYC, Intel Xeon).", "melt and quench of the insulator on the channel with PET-MAD, 10 runs (282 atoms): 505 to 1,475 s each on 16 vCPUs (AMD EPYC, Intel Xeon).", "r²SCAN relaxation of the stack in our DFT code, 10 runs (372 atoms): 505 to 1,311 s each on 16 vCPUs (Intel Xeon)."]}